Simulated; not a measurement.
{"material": "amorphous La₅₃Zr₄₇ oxynitride with 25% N", "family": "amorphous high-κ oxides", "design": {"base": "La", "second": "Zr", "second_percent": 47, "third": null, "third_percent": 0, "fourth": null, "fourth_percent": 0, "nitrogen": 25}, "nominal_atomic_percent": {"La": 20.85, "N": 15.17, "O": 45.5, "Zr": 18.49}, "method": "One cell of this glass, which learned potentials quenched from the melt and DFT then relaxed. One cell's values scatter about the glass's. Springs kept the hot anions from pairing. So fast a quench leaves more disorder than a real glass has, and the composition may really crystallise or unmix. VASP then calculated the cells in r²SCAN+rVV10 at one k-point, without spin. A cell counts as relaxed if no force is over 0.15 eV/Å. A learned potential proposes how the ions follow a strain or a field, and directions in which it slides are pinned. That can leave one cell's modulus a fifth too high. The moduli are Voigt's averages, an upper bound. Neighbours are counted within 1.32 times the cation's usual distance to its three nearest anions, and their means are over the cations. The mean bond length averages each kind of bond's median. The formation energy is from the elements' crystals and molecules, whose runs had their own cutoff and k-meshes, with no correction. The electrons' responses are plain r²SCAN's. The spectrum is of independent electrons on a finer mesh, with the empty bands raised by HSE06's shift. Tauc's line is fitted where α is 30,000 to 200,000 per cm, and no gap is given where it ends well below the cells' lowest transitions. The index is at 633 nm, from ε∞ in a finite field, with that spectrum's dispersion.", "check_against_measurements": {"summary": "Against measurements on dense films and bulk glasses of oxides and oxynitrides, this method's mean error, and its root-mean-square error in a change, were: density 1% low and 5% (45 cases); Young's modulus 18% low and 21% (29 cases); index 1% high and 3% (34 cases); dielectric constant κ 3% low and 37% (76 cases); Tauc gap 13% low and 23% (31 cases, and 1 with no value). Over amorphous materials of all sorts, they were 1% high and 2% for 50 bond lengths, and 1% high and 13% for 53 coordination numbers. No formation energy or thermal conductivity was compared.", "properties": {"density": {"bar": "met", "least_change_taken_as_resolved": "12%"}, "Young's modulus": {"bar": "missed, with an error in a change of 21% (23% among films), against a bar of 11% and 64% for predicting no change", "least_change_taken_as_resolved": "26%"}, "refractive index": {"bar": "missed, with an error in a change of 4.1% among films, against a bar of 3.5% and 19% for predicting no change", "least_change_taken_as_resolved": "7%"}, "dielectric constant κ": {"bar": "missed, with an error in a change of 37% (45% among films), against a bar of 15% and 90% for predicting no change", "least_change_taken_as_resolved": "57%"}, "Tauc gap": {"bar": "missed, with an error in a change of 23%, against a bar of 9% and 39% for predicting no change", "least_change_taken_as_resolved": "26%"}, "mean bond length": {"bar": "missed, with an error in a change of 2.7% among films, against a bar of 2% and 22% for predicting no change", "least_change_taken_as_resolved": "4%"}, "mean coordination number": {"bar": "missed, with an error in a change of 13% (15% among films), against a bar of 10% and 69% for predicting no change", "least_change_taken_as_resolved": "17%"}}}, "known_limit": "In the comparison with measurements, five of nine films with much La or Zr had a calculated κ of 1.6 to 1.8 times the measured one, though two of LaLuO₃ had a third too little. So a rise in κ that comes from adding either may not be real.", "atoms_in_the_cell": {"La": 21, "N": 15, "O": 45, "Zr": 18}, "density_g_per_cm3": 5.866, "youngs_modulus_gpa": 94.056, "mean_coordination": 6.077, "mean_bond_length_angstrom": 2.353, "formation_energy_ev_per_atom": -3.142, "static_dielectric_constant": 24.72, "refractive_index": 2.287, "tauc_gap_ev": 3.532, "bulk_modulus_gpa": 88.306, "shear_modulus_gpa": 35.56, "electronic_dielectric_constant": 4.957, "hse06_gap_between_levels_at_gamma_ev": 3.693, "failures": [], "structure_from_the_learned_potential": {"cubic_cell_side_angstrom": 11.576, "positions_angstrom": {"La": [[7.449, 7.712, 5.543], [4.633, 9.714, 6.541], [8.508, 6.358, 2.605], [3.582, 3.55, 3.309], [11.241, 10.839, 10.051], [2.383, 0.32, 7.892], [9.701, 4.396, 10.994], [1.764, 4.744, 8.527], [9.764, 0.101, 5.498], [9.716, 3.05, 2.922], [0.554, 8.577, 6.967], [7.909, 10.487, 8.446], [4.409, 7.467, 3.087], [1.783, 11.244, 4.119], [9.006, 7.08, 8.668], [7.702, 9.886, 2.492], [1.452, 2.474, 0.071], [4.461, 0.16, 1.949], [5.628, 5.61, 8.701], [6.304, 7.901, 11.389], [7.874, 3.948, 6.028]], "N": [[3.645, 9.4, 11.46], [5.697, 2.94, 5.035], [2.621, 2.373, 5.46], [6.412, 0.728, 9.842], [10.917, 7.098, 2.021], [5.288, 5.935, 1.264], [3.711, 0.914, 10.929], [9.511, 0.916, 9.124], [3.899, 4.908, 7.155], [2.438, 4.376, 1.283], [4.615, 4.217, 10.654], [0.517, 4.325, 3.97], [9.264, 5.071, 4.572], [11.166, 3.976, 1.18], [0.549, 9.982, 2.442]], "O": [[9.565, 10.675, 3.419], [11.539, 3.871, 6.772], [5.991, 3.137, 8.168], [11.35, 1.249, 3.805], [10.214, 6.992, 6.753], [4.584, 7.172, 10.078], [7.352, 6.003, 7.149], [3.281, 2.473, 8.48], [8.402, 8.015, 0.9], [2.479, 10.34, 6.081], [3.182, 7.939, 7.602], [2.139, 6.468, 10.114], [4.936, 7.636, 5.477], [3.358, 5.728, 4.171], [0.053, 3.629, 9.775], [7.697, 2.942, 10.727], [6.647, 7.933, 3.217], [2.788, 1.458, 2.556], [4.18, 10.209, 8.753], [8.176, 4.324, 1.489], [1.333, 6.182, 6.803], [6.108, 11.4, 3.65], [10.258, 6.645, 10.534], [8.951, 1.101, 1.43], [7.168, 9.84, 6.31], [0.495, 7.327, 4.667], [8.417, 1.865, 4.618], [2.444, 7.117, 1.578], [9.961, 9.341, 8.48], [5.93, 2.27, 1.107], [9.896, 10.158, 0.477], [7.246, 5.714, 10.618], [11.54, 1.199, 6.646], [9.101, 3.568, 8.208], [7.702, 1.035, 6.956], [1.459, 9.801, 8.812], [11.42, 9.978, 5.28], [7.177, 8.49, 9.324], [3.34, 9.798, 2.828], [0.796, 1.161, 9.286], [6.377, 10.846, 0.593], [9.087, 8.217, 4.019], [0.735, 8.829, 11.252], [0.298, 0.613, 0.436], [4.85, 0.703, 6.511]], "Zr": [[2.869, 8.391, 9.644], [2.054, 9.035, 1.218], [4.32, 2.867, 6.594], [4.823, 10.925, 10.495], [10.449, 8.081, 0.356], [0.735, 5.337, 2.143], [6.369, 4.398, 0.392], [10.89, 2.281, 8.351], [3.467, 5.719, 0.134], [4.764, 2.358, 9.837], [11.002, 8.677, 3.662], [6.452, 1.071, 5.222], [3.269, 6.415, 6.083], [7.788, 2.078, 8.77], [7.331, 1.196, 0.229], [0.687, 2.668, 5.227], [11.13, 5.616, 5.467], [10.713, 11.425, 1.84]]}}, "structure_relaxed_by_dft": {"cubic_cell_side_angstrom": 11.583, "positions_angstrom": {"La": [[7.489, 7.675, 5.509], [4.656, 9.667, 6.585], [8.521, 6.39, 2.54], [3.668, 3.52, 3.229], [11.236, 10.846, 10.088], [2.396, 0.284, 7.933], [9.724, 4.374, 10.981], [1.765, 4.769, 8.559], [9.79, 0.121, 5.52], [9.683, 3.092, 2.935], [0.516, 8.564, 7.003], [7.903, 10.494, 8.452], [4.418, 7.458, 3.104], [1.833, 11.286, 4.172], [8.942, 7.1, 8.729], [7.784, 9.909, 2.436], [1.513, 2.451, 0.026], [4.499, 0.067, 1.948], [5.554, 5.685, 8.691], [6.282, 7.929, 11.434], [7.865, 3.951, 6.084]], "N": [[3.699, 9.442, 11.536], [5.713, 2.952, 5.022], [2.627, 2.388, 5.356], [6.432, 0.731, 9.833], [10.945, 7.137, 2.017], [5.28, 5.898, 1.279], [3.697, 0.93, 10.856], [9.53, 0.894, 9.066], [3.868, 4.892, 7.126], [2.431, 4.361, 1.285], [4.561, 4.224, 10.631], [0.42, 4.345, 3.967], [9.184, 5.131, 4.58], [11.153, 3.983, 1.18], [0.595, 10.037, 2.487]], "O": [[9.618, 10.682, 3.45], [11.491, 3.881, 6.746], [6.012, 3.169, 8.146], [11.363, 1.264, 3.782], [10.148, 7.006, 6.78], [4.538, 7.171, 10.183], [7.319, 6.029, 7.18], [3.263, 2.484, 8.436], [8.446, 8.017, 0.805], [2.504, 10.309, 6.113], [3.23, 7.869, 7.677], [2.115, 6.463, 10.138], [4.934, 7.605, 5.481], [3.356, 5.686, 4.16], [0.085, 3.607, 9.769], [7.691, 2.936, 10.728], [6.655, 7.954, 3.097], [2.857, 1.4, 2.534], [4.149, 10.182, 8.787], [8.156, 4.335, 1.466], [1.298, 6.19, 6.826], [6.183, 11.419, 3.616], [10.278, 6.608, 10.536], [8.948, 1.098, 1.465], [7.195, 9.77, 6.331], [0.466, 7.347, 4.703], [8.461, 1.908, 4.664], [2.462, 7.129, 1.578], [9.94, 9.321, 8.583], [5.912, 2.3, 1.123], [9.965, 10.162, 0.548], [7.213, 5.724, 10.589], [0.004, 1.206, 6.634], [9.128, 3.56, 8.259], [7.683, 1.022, 6.951], [1.434, 9.788, 8.833], [11.408, 9.977, 5.335], [7.092, 8.516, 9.331], [3.368, 9.771, 2.889], [0.789, 1.142, 9.288], [6.42, 10.867, 0.576], [9.089, 8.244, 3.966], [0.818, 8.826, 11.257], [0.316, 0.635, 0.442], [4.856, 0.687, 6.484]], "Zr": [[2.842, 8.418, 9.704], [2.075, 9.063, 1.266], [4.283, 2.868, 6.539], [4.834, 10.948, 10.492], [10.502, 8.076, 0.321], [0.728, 5.313, 2.138], [6.365, 4.403, 0.371], [10.916, 2.271, 8.339], [3.456, 5.735, 0.143], [4.764, 2.384, 9.786], [11.018, 8.717, 3.68], [6.469, 1.075, 5.209], [3.223, 6.4, 6.066], [7.795, 2.069, 8.775], [7.329, 1.224, 0.262], [0.679, 2.696, 5.196], [11.07, 5.637, 5.483], [10.769, 11.498, 1.888]]}}, "run_times": ["melt and quench on the learned potential PET-MAD-S 1.6 (with VASP's single points, to correct its pressure), 6 runs (99 to 102 atoms): 6,893 to 10,833 s each on 4 vCPUs (AMD EPYC, Intel Xeon).", "r²SCAN+rVV10 relaxation in VASP, 6 runs (99 to 102 atoms): 535 to 3,373 s each on 16 vCPUs (AMD EPYC, Intel Xeon).", "r²SCAN response to a field in VASP, 4 runs (99 to 102 atoms): 2,706 to 5,158 s each on 16 vCPUs (AMD EPYC, Intel Xeon).", "r²SCAN+rVV10 force constants in VASP, 4 runs (99 to 102 atoms): 1,245 to 1,795 s each on 16 vCPUs (AMD EPYC, Intel Xeon).", "r²SCAN+rVV10 elastic constants in VASP, 6 runs (99 to 102 atoms): 2,046 to 5,085 s each on 16 vCPUs (AMD EPYC, Intel Xeon).", "HSE06 levels in VASP, 4 runs (99 to 102 atoms): 488 to 1,560 s each on 16 vCPUs (AMD EPYC, Intel Xeon).", "r²SCAN optical spectrum in VASP, 4 runs (99 to 102 atoms): 1,593 to 1,848 s each on 16 vCPUs (AMD EPYC)."]}